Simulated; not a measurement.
{"material": "amorphous SiO₂/largely crystalline HfO₂ with an oxide layer of 50% U and 50% Zr", "family": "dipole layers between amorphous silica and largely crystalline hafnia", "design": {"dopant": "U", "codopant": "Zr", "share": 50}, "added_cations_1e14_per_cm2": {"U": 3.63, "Zr": 3.63}, "method": "Learned potentials made this structure. NEP89 quenched the two films, and PET-MAD relaxed them, and then, with every mass set to 25 u, melted the middle of the stack at 5000 K, held it at 3200 K for 4.5 ps, cooled it to 1400 K in 9 ps and then to 100 K, and relaxed it. r²SCAN at 500 eV (PAW, Γ point, dipole correction) then relaxed it for up to 12 steps, towards 0.12 eV/Å. Atoms tagged 0 stayed where the potentials put them, and those tagged 2 moved as one body. The undoped stacks' and crystalline oxides' values were calculated beforehand in the DFT code, with the same PAW files. A threshold shift is the vacuum step of a blank, which is the same stack with a layer of HfO₂, less this stack's.", "check_against_measurements": "This method missed its check: for six elements, differences between mean shifts were 0.32 V off, where 0.25 was allowed and predicting no change gives 0.44. That supports a large change's direction, and not its size. The other quantities are unchecked. No measured shift was compared for U. No measured shift was compared for Zr.", "limits": "There is no silicon channel, gate metal or fixed charge, and the layer was put at the interface by hand. The potentials have no explicit long-range electrostatics. PET-MAD's energies favour large dipoles more than r²SCAN's do, so it probably exaggerates differences between layers. The slab's free faces can set its gap. The melt's height is fixed by an assumed volume for each oxide, which the added thickness mostly repeats.", "note": "This is one small glass. Its step scatters from glass to glass by 0.6 to 1.2 V, depending on the layer, so only the mean of many is a prediction. A state's shares are as the DFT code divides it among the atoms, and another division would give other shares.", "zero_of_the_shifts": "The blank only adds HfO₂ to HfO₂, which should shift nothing, yet its vacuum step lies 0.26 ± 0.05 V from that of the stack with no layer, for an unknown cause. So the zero of these shifts is unsure by about that much, and those from the blank were mostly more negative than the measured ones. This layer's mean shift is negative from the blank and positive from the stack with no layer, so the calculation doesn't show which way it moves a threshold.", "threshold_shift_of_all_cells_V": {"mean": -0.184, "standard_error": 0.067, "cells": 123, "mean_from_the_stack_with_no_layer": 0.084}, "r2SCAN": {"vacuum_step_hafnia_less_silica_eV": -1.283, "slab_gap_eV": 1.882, "highest_filled_state_shares": {"O": 0.95, "Si": 0.0, "Hf": 0.05, "U": 0.01, "Zr": 0.0}, "lowest_empty_state_shares": {"O": 0.09, "Si": 0.0, "Hf": 0.0, "U": 0.9, "Zr": 0.0}, "threshold_shift_V": -0.069, "largest_force_left_eV_per_angstrom": 0.867, "dopants": {"U": {"effective_coordination_number": 4.16, "oxygen_bond_angstrom": 1.986, "share_of_its_oxygens_on_Si": 0.21, "share_of_its_oxygens_on_Hf": 0.37}, "Zr": {"effective_coordination_number": 5.26, "oxygen_bond_angstrom": 2.095, "share_of_its_oxygens_on_Si": 0.18, "share_of_its_oxygens_on_Hf": 0.47}}, "Si_O_Si_bridges": 44, "oxygens_on_one_Si": 8, "O_O_bonds": 0}, "structure_from_the_learned_potentials": {"cell_angstrom": [10.5, 10.5, 30.0], "elements": "O O O O Si O O Si O Si O Si O O O O O Si Si O O Si Si Si O Si O O O Si O O O Si Si O O O Si O Si O O Si O Si O O Si O O O O O Si O O O O O O Si O Si Si O O O Si O O Si O O Hf O O O O O Hf O Hf Hf O O O Hf Hf O Hf Hf O O Hf Hf O O O O O O O O O Hf O O Hf Hf O O O O O O O Hf O O O Hf Hf Hf O Hf Hf O O O Hf O O O Hf O O O Hf O Hf O Hf O O O O U O O O O O Zr O Zr Zr U O O O U Zr U O O O O O O O O", "tags": "1110101011001110101010100111111101010000011100000000000110011100111100011122121222121121222221111111221212212122121121211121112222122112211121221111111111111111111111111111", "positions_angstrom": [[1.23, 4.345, 13.367], [7.792, 8.463, 9.715], [9.687, 0.956, 14.842], [5.884, 2.443, 5.701], [0.632, 0.511, 14.113], [0.564, 1.267, 5.616], [7.225, 1.701, 12.361], [8.22, 1.629, 8.501], [8.32, 6.045, 9.793], [4.263, 5.068, 10.559], [4.979, 0.571, 7.467], [3.121, 4.092, 7.884], [6.93, 9.682, 11.817], [1.028, 9.617, 10.029], [9.204, 10.492, 10.801], [8.508, 2.124, 5.462], [8.427, 2.209, 9.966], [9.2, 8.319, 6.078], [1.493, 8.271, 9.263], [8.0, 7.351, 5.472], [5.714, 1.2, 9.811], [5.835, 0.018, 8.72], [8.293, 9.181, 11.07], [1.862, 1.843, 8.978], [3.276, 1.653, 5.832], [4.455, 7.683, 9.284], [9.599, 2.707, 12.338], [3.234, 4.892, 9.297], [9.736, 5.619, 11.776], [0.042, 7.053, 11.504], [7.61, 4.124, 11.442], [0.528, 7.124, 9.936], [7.012, 6.582, 7.75], [8.107, 5.645, 11.356], [3.934, 6.487, 6.371], [2.991, 8.046, 9.852], [9.583, 1.3, 7.698], [5.411, 6.386, 5.677], [4.66, 1.943, 6.651], [0.157, 7.94, 5.429], [6.974, 6.236, 6.148], [0.66, 0.268, 12.49], [3.17, 1.841, 9.944], [8.212, 2.62, 11.494], [1.915, 0.639, 7.887], [9.534, 1.0, 6.095], [1.792, 3.168, 8.016], [2.84, 7.321, 5.512], [8.152, 7.243, 8.71], [7.395, 0.229, 8.313], [2.162, 9.77, 5.626], [4.149, 7.168, 7.813], [7.429, 4.682, 5.83], [3.195, 5.057, 6.596], [1.643, 8.293, 6.009], [4.745, 1.116, 12.041], [5.113, 6.44, 10.137], [9.048, 9.944, 5.827], [7.467, 2.858, 7.743], [3.644, 5.417, 11.997], [4.951, 3.589, 10.752], [6.194, 0.475, 12.539], [4.41, 3.12, 7.74], [1.981, 0.748, 6.241], [4.601, 1.996, 10.665], [0.679, 1.629, 10.075], [5.318, 9.062, 9.179], [1.701, 1.699, 14.42], [7.337, 3.072, 6.135], [9.196, 7.953, 7.681], [1.437, 8.235, 7.606], [0.301, 0.271, 10.903], [7.965, 4.223, 14.351], [0.64, 8.461, 20.965], [2.34, 0.52, 24.143], [0.588, 6.919, 24.567], [7.586, 3.349, 20.818], [2.343, 9.767, 22.559], [0.36, 0.237, 19.986], [5.841, 9.774, 22.555], [9.339, 0.521, 24.141], [5.84, 7.247, 22.756], [9.364, 9.351, 20.31], [5.84, 0.524, 24.139], [2.975, 7.497, 14.669], [7.871, 7.224, 16.464], [5.84, 1.997, 22.749], [7.38, 2.102, 19.184], [7.591, 8.361, 23.039], [7.591, 4.478, 24.512], [5.84, 5.773, 24.144], [0.592, 3.106, 23.041], [4.091, 4.478, 24.516], [0.614, 3.283, 20.946], [7.682, 6.842, 18.458], [0.919, 2.047, 19.366], [9.649, 6.009, 14.588], [3.967, 6.033, 20.312], [5.678, 6.004, 18.366], [5.802, 3.524, 18.815], [0.59, 4.476, 24.512], [9.341, 7.242, 22.746], [7.945, 0.284, 19.827], [7.593, 6.921, 24.566], [7.599, 8.587, 21.038], [7.591, 3.111, 23.038], [2.34, 7.239, 22.753], [9.073, 8.223, 18.745], [4.089, 8.359, 23.043], [9.307, 4.665, 20.212], [7.591, 9.728, 24.514], [0.589, 9.726, 24.51], [2.97, 4.759, 15.25], [2.34, 1.989, 22.751], [9.479, 2.658, 18.926], [4.126, 8.833, 20.738], [4.088, 6.919, 24.571], [5.777, 4.828, 20.386], [9.341, 1.992, 22.751], [1.091, 1.838, 17.336], [4.138, 3.443, 20.894], [2.25, 4.849, 20.512], [4.09, 3.11, 23.041], [4.295, 7.536, 18.888], [8.572, 8.446, 14.397], [2.168, 9.661, 20.378], [2.34, 5.77, 24.144], [5.84, 4.525, 22.557], [4.09, 1.669, 24.567], [4.092, 9.728, 24.516], [4.139, 2.284, 19.014], [7.589, 1.671, 24.564], [9.338, 9.77, 22.556], [2.736, 1.029, 19.824], [6.097, 9.817, 20.425], [9.341, 4.519, 22.555], [0.59, 1.668, 24.57], [0.627, 7.802, 16.608], [2.544, 5.9, 13.507], [3.866, 3.03, 16.951], [9.34, 5.772, 24.138], [3.213, 6.374, 17.488], [0.591, 8.356, 23.038], [2.342, 4.518, 22.56], [9.374, 8.166, 11.764], [7.514, 5.888, 20.423], [5.932, 0.013, 14.056], [5.328, 10.492, 16.067], [7.623, 2.045, 17.176], [8.826, 5.234, 18.394], [4.407, 8.473, 16.778], [7.345, 6.439, 12.539], [5.645, 1.248, 20.08], [2.044, 2.98, 15.857], [6.068, 8.491, 18.922], [4.517, 5.019, 16.732], [7.539, 6.296, 14.628], [9.234, 9.105, 15.976], [0.533, 5.716, 20.234], [4.824, 0.659, 17.853], [7.144, 9.973, 16.403], [2.436, 8.344, 16.382], [9.522, 1.989, 16.701], [9.826, 4.231, 13.78], [0.875, 9.639, 14.954], [1.25, 7.072, 12.531], [5.794, 5.622, 15.392], [0.012, 3.54, 15.791], [2.53, 8.736, 18.612], [9.701, 10.374, 17.284], [3.502, 0.044, 15.614], [2.369, 3.559, 18.995]]}, "structure_after_r2SCAN": {"cell_angstrom": [10.5, 10.5, 30.0], "elements": "O O O O Si O O Si O Si O Si O O O O O Si Si O O Si Si Si O Si O O O Si O O O Si Si O O O Si O Si O O Si O Si O O Si O O O O O Si O O O O O O Si O Si Si O O O Si O O Si O O Hf O O O O O Hf O Hf Hf O O O Hf Hf O Hf Hf O O Hf Hf O O O O O O O O O Hf O O Hf Hf O O O O O O O Hf O O O Hf Hf Hf O Hf Hf O O O Hf O O O Hf O O O Hf O Hf O Hf O O O O U O O O O O Zr O Zr Zr U O O O U Zr U O O O O O O O O", "tags": "1110101011001110101010100111111101010000011100000000000110011100111100011122121222121121222221111111221212212122121121211121112222122112211121221111111111111111111111111111", "positions_angstrom": [[1.428, 4.377, 13.126], [7.778, 8.44, 9.734], [9.898, 1.023, 14.705], [5.884, 2.443, 5.701], [0.823, 0.57, 13.956], [0.564, 1.267, 5.616], [7.276, 1.756, 12.343], [8.22, 1.629, 8.501], [8.38, 6.041, 9.767], [4.34, 5.072, 10.511], [4.979, 0.571, 7.467], [3.121, 4.092, 7.884], [6.98, 9.71, 11.824], [1.041, 9.613, 9.957], [9.212, 10.485, 10.74], [8.508, 2.124, 5.462], [8.436, 2.228, 9.95], [9.2, 8.319, 6.078], [1.536, 8.26, 9.244], [8.0, 7.351, 5.472], [5.717, 1.194, 9.808], [5.835, 0.018, 8.72], [8.328, 9.171, 11.06], [1.862, 1.843, 8.978], [3.276, 1.653, 5.832], [4.483, 7.684, 9.273], [9.69, 2.711, 12.244], [3.255, 4.893, 9.301], [9.836, 5.614, 11.728], [0.141, 7.061, 11.482], [7.66, 4.159, 11.44], [0.599, 7.098, 9.911], [7.012, 6.582, 7.75], [8.21, 5.654, 11.33], [3.934, 6.487, 6.371], [3.03, 8.058, 9.855], [9.583, 1.3, 7.698], [5.411, 6.386, 5.677], [4.66, 1.943, 6.651], [0.157, 7.94, 5.429], [6.974, 6.236, 6.148], [0.721, 0.174, 12.389], [3.167, 1.845, 9.953], [8.267, 2.66, 11.472], [1.915, 0.639, 7.887], [9.534, 1.0, 6.095], [1.792, 3.168, 8.016], [2.84, 7.321, 5.512], [8.152, 7.243, 8.71], [7.395, 0.229, 8.313], [2.162, 9.77, 5.626], [4.149, 7.168, 7.813], [7.429, 4.682, 5.83], [3.195, 5.057, 6.596], [1.643, 8.293, 6.009], [4.785, 1.147, 12.035], [5.184, 6.436, 10.078], [9.048, 9.944, 5.827], [7.467, 2.858, 7.743], [3.81, 5.466, 11.974], [4.999, 3.585, 10.706], [6.251, 0.528, 12.503], [4.41, 3.12, 7.74], [1.981, 0.748, 6.241], [4.609, 2.004, 10.647], [0.669, 1.63, 10.047], [5.34, 9.061, 9.17], [1.879, 1.783, 14.077], [7.337, 3.072, 6.135], [9.196, 7.953, 7.681], [1.437, 8.235, 7.606], [0.308, 0.25, 10.829], [8.254, 4.223, 14.294], [0.896, 8.815, 20.679], [2.637, 0.908, 23.862], [0.884, 7.306, 24.286], [7.921, 3.74, 20.55], [2.64, 10.154, 22.278], [0.649, 0.607, 19.777], [6.138, 10.162, 22.274], [9.636, 0.909, 23.86], [6.137, 7.634, 22.475], [9.636, 9.723, 20.02], [6.137, 0.911, 23.859], [3.143, 7.52, 14.593], [8.112, 7.428, 16.291], [6.137, 2.384, 22.469], [7.725, 2.483, 18.926], [7.888, 8.748, 22.758], [7.888, 4.866, 24.231], [6.137, 6.161, 23.863], [0.888, 3.494, 22.76], [4.388, 4.865, 24.235], [0.914, 3.673, 20.653], [7.91, 7.157, 18.311], [1.249, 2.386, 19.121], [9.901, 6.056, 14.443], [4.254, 6.382, 20.097], [5.939, 6.299, 18.18], [6.101, 3.877, 18.545], [0.887, 4.864, 24.232], [9.638, 7.63, 22.466], [8.225, 0.61, 19.428], [7.89, 7.308, 24.285], [7.878, 8.989, 20.734], [7.888, 3.498, 22.758], [2.637, 7.627, 22.472], [9.334, 8.551, 18.423], [4.386, 8.746, 22.762], [9.632, 5.049, 19.993], [7.887, 10.116, 24.233], [0.886, 10.113, 24.229], [3.251, 4.688, 15.148], [2.637, 2.377, 22.471], [9.807, 2.93, 18.615], [4.412, 9.188, 20.456], [4.385, 7.307, 24.29], [6.089, 5.174, 20.144], [9.638, 2.38, 22.471], [1.424, 1.919, 17.15], [4.433, 3.799, 20.635], [2.548, 5.19, 20.217], [4.386, 3.497, 22.76], [4.577, 7.86, 18.686], [8.975, 8.609, 14.316], [2.44, 9.992, 20.136], [2.637, 6.157, 23.864], [6.136, 4.912, 22.276], [4.386, 2.057, 24.286], [4.388, 10.115, 24.235], [4.508, 2.536, 18.908], [7.886, 2.058, 24.284], [9.635, 10.157, 22.275], [3.029, 1.359, 19.641], [6.373, 10.226, 20.076], [9.638, 4.907, 22.274], [0.887, 2.055, 24.29], [0.86, 7.875, 16.488], [2.696, 5.917, 13.46], [4.388, 3.052, 16.823], [9.637, 6.16, 23.858], [3.528, 6.689, 17.242], [0.888, 8.743, 22.757], [2.639, 4.906, 22.279], [9.458, 8.17, 11.708], [7.808, 6.27, 20.231], [6.012, 0.151, 14.047], [5.629, 10.951, 16.075], [7.872, 2.266, 16.915], [9.061, 5.524, 18.194], [4.57, 8.952, 16.46], [7.493, 6.49, 12.519], [6.067, 1.734, 20.013], [2.562, 2.742, 15.675], [6.36, 8.739, 18.673], [4.814, 5.119, 16.655], [7.839, 6.331, 14.543], [9.475, 9.236, 15.949], [0.856, 6.098, 19.945], [5.256, 0.668, 18.074], [7.339, 10.122, 16.298], [2.629, 8.5, 16.233], [9.822, 2.158, 16.508], [10.095, 4.212, 13.676], [1.195, 9.794, 14.918], [1.366, 7.081, 12.494], [6.107, 5.646, 15.338], [0.451, 3.56, 15.579], [2.762, 8.995, 18.392], [9.974, 10.604, 17.152], [3.818, 0.939, 15.682], [2.728, 3.876, 18.694]]}, "run_times": ["melt and quench of 2 cells with the learned potential PET-MAD, 64 runs (172 atoms): 4,223 to 6,069 s each on 4 vCPUs (AMD EPYC).", "r²SCAN relaxation, 127 runs (172 atoms): 439 to 5,403 s each on 16 vCPUs (AMD EPYC, Intel Xeon).", "HSE06 single point, 4 runs (172 atoms): 706 to 1,193 s each on 16 vCPUs (AMD EPYC, Intel Xeon)."]}